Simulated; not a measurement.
{"formula": "Li2Cu2TiS4", "space_group": "I-42m", "property": "orbital make-up of the electronic states", "method": {"name": "r²SCAN, with Löwdin's projections of the states", "program": "our DFT code", "known_error": "In our tests on 61 crystals, our DFT code and VASP agreed within 0.05 eV on a centre and 1 point on a share nine times in ten, but another choice of orbitals often changes a share by 10 to 60% of itself, and typically moves a centre by 0.1 eV, or by 0.3 for an early metal's d and 0.7 for a metal's p."}, "notes": ["Our DFT code projects the states on free atoms' orbitals, made orthogonal by Löwdin's method, and our own script averages over energy, so counts and shares are approximate.", "A shell's centre is the mean energy of the middle 80% of its filled states, over all its element's atoms, and its marks are the means around their 10% and 90% points. Its count includes its share of the bonds, so a formally empty shell has one too.", "Energies are from the valence-band top, and states are counted down to −12 eV, or −17 for Ti 3d and S 3p. A shell may have gaps between its marks, so its centre is a mean and needn't be a level. Weight in a distant band can pull a mark far out, and the centre too.", "The shares of the highest filled and the lowest empty state are means over any states that are degenerate with them. Those within 0.3 eV can differ, since a flatter band nearby can outweigh that state.", "The rest of the states lies in shells that aren't named, such as most elements' outer s, or in no orbital, as between the atoms. Most metals' empty p shells aren't projected on, so their neighbours' counts and shares take in part of that weight.", "The remaining notes are on the crystal's structure and ground state.", "r²SCAN puts Cu's and Ag's filled d levels too high, so such a compound's gap is typically 0.6 to 1.1 eV too narrow, and can close."], "structure": {"cell": {"a": 5.501, "c": 11.268}, "sites": [["Li", "4e", 0, 0, 0.2677], ["Cu", "4c", 0, 0.5, 0], ["Ti", "2a", 0, 0, 0], ["S", "8i", 0.2379, 0.2379, 0.1153]], "relaxed_in": "r²SCAN", "starting_structure": "a calculated one, made by putting other elements into a structure from the Materials Project or the Crystallography Open Database and relaxing it with the learned potential PET-OMat"}, "values": {"filled_shells": {"Cu 3d": {"electrons_per_atom": 9.7, "centre_eV": -1.93, "lower_mark_eV": -3.8, "upper_mark_eV": -0.7}, "Ti 3d": {"electrons_per_atom": 2.9, "centre_eV": -2.97, "lower_mark_eV": null, "upper_mark_eV": -0.9}, "S 3p": {"electrons_per_atom": 4.9, "centre_eV": -3.33, "lower_mark_eV": -4.8, "upper_mark_eV": -0.9}}, "shares_within_0.3_eV_of_the_valence_band_top_percent": {"S 3p": 50, "Cu 3d": 46, "Ti 3d": 1, "the rest": 3}, "shares_within_0.3_eV_of_the_conduction_band_bottom_percent": {"Ti 3d": 65, "S 3p": 20, "Cu 3d": 4, "the rest": 11}, "shares_of_the_highest_filled_state_percent": {"S 3p": 54, "Cu 3d": 44, "the rest": 2}, "shares_of_the_lowest_empty_state_percent": {"Ti 3d": 69, "S 3p": 11, "Cu 3d": 5, "the rest": 15}}, "ground_state": {"method": "r²SCAN", "program": "our DFT code", "energy_above_hull_meV_per_atom": 3, "magnetic_order": "none"}, "notes_on_the_results": {"notes": ["Part of Ti 3d lies far down, among the s bands, which pull its lower mark down to −7.4 eV, so that isn't given as a value."]}, "run_times": {"this_property": ["Our DFT code, r²SCAN single point with density of states (9 atoms, 5×5×5 k-mesh, 11×11×11 k-mesh for the density of states): 23 s on 16 vCPUs (Intel Xeon)."]}}